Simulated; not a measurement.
{"material": "amorphous SnO₂", "defect": "N in place of O", "method": "These results are calculated by density functional theory, in the hybrid HSE06 unless a key names another functional. The film is modelled by 6 periodic cells, with no surface, which were chosen from 8 for a low energy and a wide gap. First the learned potential PET-MAD-S 1.6 quenched them from the melt at about 60 K/ps, with springs to keep hot anions from pairing. r²SCAN then aged each by keeping whichever of over 100 local disturbances lowered it, and r²SCAN+rVV10 relaxed it to zero stress. Plain r²SCAN then relaxed its atoms once more. Each site is a random O atom of a cell. The film only relaxes about the defect, and isn't melted or annealed with it, so an impurity that was there during growth may be bonded otherwise. Our plane-wave PAW DFT code relaxed each charge at fixed volume and spin, first in r²SCAN (500 eV) from distorted starts and from the neighbouring charges' structures, and then in HSE06 (450 eV) from the best of those, at the k-point (¼, ¼, ¼), with Γ too for the band edges. Spin–orbit coupling and zero-point motion are left out. Charged cells have Kumagai and Oba's correction, and vertical levels that of Gake et al., both in our own code, with the film's dielectric constants from perturbation theory in r²SCAN, at Γ in one to three of its cells.", "known_error": "In our tests, mostly on vacancies, H and main-group guests in oxides and nitrides, a site's thermodynamic level in HSE06 moved by 0.05 eV in VASP at the same structures (root mean square), by 0.2 in a cell four times as large, and by 0.2 with 60% more starts, which moved a mean of six sites by 0.1. Most hardly moved, and a few by 1 eV or more. Those starts moved HSE06's vertical levels by 0.4 eV, and formation energies in both HSE06 and r²SCAN by 0.2, apart from two sites in Si₃N₄. Where we compared them, HSE06's gaps of such cells lay from about 1.5 eV under measured ones (SiO₂ and AlN) to about 1 over (Nb₂O₅), so whether a level near an edge is in a real film's gap isn't settled.", "check_against_measurements": "In HSE06, eleven vertical levels in amorphous oxides were 0.9 eV from measured absorption, photoemission and detrapping energies (root mean square), which misses our bar of 0.6, though an absorption also has the attraction that these leave out. The error in a change was 1.2 eV, against 2.1 for predicting none. HSE06's thermodynamic levels in two silicate glasses failed against redox potentials in melts: under 80% of pairs were in order, and changes were worse than predicting none. A melt compensates each charge and these cells don't, and the errors follow the defect's charge, by about 1 eV for each unit.", "definitions": "A level is the Fermi level at which two relaxed charges are equal in energy, whatever barrier lies between them. A vertical level keeps the atoms of its first charge, and has no attraction between electron and hole. Each method's edges are its own highest filled and lowest empty levels of the same cell with nothing added. They can be tail states, and they and the film's own traps can lie on the miscoordinated atoms that a fast quench leaves. U is the level at which a charge gains an electron less that at which it loses one. It is given only at sites where every carrier is on or beside the defect, so its mean needn't be the difference of the mean levels. A carrier counts as spread if under about half of it lies in a sphere of 15 atoms' volume. So small a cell can't hold a shallow, hydrogen-like state. A state with no unpaired electron is spin-restricted. Each method has its own state of each charge, which is the lowest that it found, except that one with a spread carrier has to be 0.7 eV lower to count, and one with a carrier trapped elsewhere 0.5 eV. Charges that weren't tried can be lower, as the film itself can trap further carriers. A bond is any contact within 0.45 Å of the covalent radii's sum that no third atom bridges at over 80°. Formation energies have the Fermi level at the method's own valence edge, and exchange atoms with N₂ molecules and O₂ molecules. They leave out what the glass itself gained, where undoing the defect shows a gain. An atom's spin or share is that in its Voronoi cell.", "charges_tried": ["+1", "0", "−1"], "site": "5 of 6", "place_angstrom": [4.63, 1.61, 9.23], "bonds_of_the_O_that_was_there_in_r2scan": "Sn at 2.07, Sn at 2.09, Sn at 2.19 Å", "the_host_cells_atoms_by_number_of_bonds_in_r2scan": {"O": {"2": 4, "3": 64, "4": 2}, "Sn": {"5": 5, "6": 27, "7": 3}}, "structure_before_relaxing_made_from_the_r2scan_host": {"lattice_angstrom": [[10.999, 0.039, -0.393], [0.041, 11.011, -0.173], [-0.396, -0.174, 11.246]], "positions_angstrom": {"O1": [5.16, 1.58, 5.37], "O2": [10.56, 9.31, 7.0], "O3": [10.29, 1.19, 9.83], "O4": [6.79, 6.01, 6.12], "O5": [5.64, 6.59, 3.9], "O6": [10.06, 11.08, 2.39], "O7": [3.19, 2.37, 7.11], "O8": [4.18, -0.29, 0.01], "O9": [5.4, 4.5, 10.66], "O10": [1.7, 9.64, 9.45], "O11": [12.05, 3.11, 1.48], "O12": [3.47, 4.23, 0.75], "O13": [0.71, -0.47, 5.61], "O14": [5.01, 7.01, 1.04], "O15": [10.18, 3.04, 3.73], "O16": [3.31, -0.36, 6.26], "O17": [2.47, 1.65, 10.65], "O18": [0.28, 3.88, 10.77], "O19": [10.92, 8.22, 2.92], "O20": [6.05, 0.03, 3.62], "O21": [2.58, 7.55, 3.49], "O22": [3.5, 5.84, 5.89], "O23": [7.61, 5.75, 9.21], "O24": [5.0, 4.12, 6.96], "O25": [7.13, 2.93, 7.79], "O26": [7.72, 1.89, 2.9], "O27": [1.8, 4.01, 5.3], "O28": [8.83, 4.14, 5.63], "O29": [1.65, 6.18, 11.36], "O30": [4.66, 9.42, 1.79], "O31": [8.1, 6.83, 0.45], "O32": [9.49, 3.71, 8.27], "O33": [7.95, 8.96, 8.23], "O34": [3.22, 4.44, 9.3], "O35": [4.24, 3.69, 3.84], "O36": [2.08, 5.08, 2.97], "O37": [7.77, 4.01, 1.56], "O38": [9.13, 8.02, 5.48], "O39": [1.6, 7.79, 5.93], "O40": [6.19, 11.22, 7.11], "O41": [0.93, 4.31, 7.7], "O42": [1.56, 1.57, 4.4], "O43": [6.83, 9.16, 5.61], "O44": [9.15, 0.39, 7.73], "O45": [7.7, 10.98, 0.9], "O46": [7.83, 8.57, 2.98], "O47": [0.97, 6.83, 8.59], "O48": [8.4, 6.04, 3.49], "O49": [4.33, 9.01, 4.5], "O50": [-0.01, 5.86, 5.43], "O51": [10.19, 6.53, 10.22], "O52": [1.21, 0.37, 1.1], "O53": [1.89, 8.91, 0.87], "O54": [4.59, 9.71, 8.84], "O55": [9.59, 6.15, 7.47], "O56": [-0.06, 1.91, 6.45], "O57": [7.27, 0.79, 9.9], "O58": [8.19, 2.99, 10.65], "O59": [1.47, 0.69, 8.34], "O60": [5.68, 2.21, 1.03], "O61": [6.97, 8.93, -0.85], "O62": [1.99, 10.18, 3.09], "O63": [9.65, 8.79, 0.7], "O64": [3.67, 1.5, 2.64], "O65": [10.3, 5.55, 1.67], "O66": [3.43, 7.5, 10.03], "O67": [6.59, 3.73, 4.27], "O68": [8.82, 11.02, 4.71], "O69": [10.29, 9.07, 9.7], "Sn70": [8.4, 3.98, 3.48], "Sn71": [6.51, 10.19, 8.89], "Sn72": [2.29, 9.3, 4.84], "Sn73": [1.85, 6.11, 4.68], "Sn74": [5.34, 10.54, 5.31], "Sn75": [7.97, 4.87, 7.37], "Sn76": [5.09, 8.84, -0.18], "Sn77": [0.31, 9.62, 1.94], "Sn78": [-0.17, 5.15, 9.22], "Sn79": [7.42, 7.38, 4.67], "Sn80": [8.59, 1.99, 8.88], "Sn81": [2.4, 3.07, 3.42], "Sn82": [10.82, 3.91, 5.6], "Sn83": [-0.12, -0.47, 9.06], "Sn84": [3.07, -0.22, 1.71], "Sn85": [10.83, 7.4, 6.47], "Sn86": [3.59, 5.68, 10.91], "Sn87": [5.25, 4.98, 5.13], "Sn88": [5.58, 2.09, 3.35], "Sn89": [7.99, 10.62, 2.82], "Sn90": [7.33, 4.84, 11.03], "Sn91": [1.1, 7.9, 10.33], "Sn92": [2.93, 4.38, 7.31], "Sn93": [3.11, 0.05, 9.41], "Sn94": [8.58, 7.84, 10.12], "Sn95": [8.66, 9.8, 6.38], "Sn96": [4.52, 3.03, -0.44], "Sn97": [9.34, 7.26, 2.1], "Sn98": [-0.47, 0.97, 4.65], "Sn99": [4.43, 7.76, 2.85], "Sn100": [1.85, 1.08, 6.4], "Sn101": [1.06, 2.13, 0.14], "Sn102": [5.31, 2.14, 7.32], "Sn103": [7.63, 1.91, 0.76], "Sn104": [12.01, 5.13, 0.87], "N105": [4.63, 1.61, 9.23]}}, "gap_in_hse06_ev": 2.3, "gap_in_r2scan_ev": 1.23, "levels": [{"charges": "+1/0", "above_valence_edge_in_hse06_ev": 2.01, "below_conduction_edge_in_hse06_ev": 0.29, "above_valence_edge_in_r2scan_ev": 0.92}, {"charges": "0/−1", "above_valence_edge_in_hse06_ev": 1.75, "below_conduction_edge_in_hse06_ev": 0.55, "above_valence_edge_in_r2scan_ev": 0.99}, {"charges": "+1/−1", "above_valence_edge_in_hse06_ev": 1.88, "below_conduction_edge_in_hse06_ev": 0.42, "above_valence_edge_in_r2scan_ev": 0.96}], "vertical_levels": [{"from_charge": "0", "to_charge": "−1", "above_valence_edge_in_hse06_ev": 2.92, "below_conduction_edge_in_hse06_ev": -0.62, "notes_on_hse06": ["Here it lies within the conduction band."]}, {"from_charge": "−1", "to_charge": "0", "above_valence_edge_in_hse06_ev": 0.58, "below_conduction_edge_in_hse06_ev": 1.72}], "u_by_charge_in_hse06_ev": {"0": -0.26}, "states_in_hse06": [{"charge": "+1", "unpaired_electrons": 0, "carriers": "on or beside the defect", "lowest_of_the_charges_tried_at_fermi_levels": "below 1.88 eV", "formation_energy_in_hse06_ev": 2.23, "formation_energy_in_r2scan_ev": 3.26, "correction_included_in_hse06_ev": 0.11, "bonds_of_the_added_N": "O at 1.45, Sn at 2.16, Sn at 2.17, Sn at 2.37 Å", "new_bonds_between_anions": ["O57–N105 at 1.45 Å"], "other_minima": [{"uncorrected_energy_over_this_in_hse06_ev": 1.09, "unpaired_electrons": 2, "carriers": "some trapped elsewhere in the film"}], "unpaired_electrons_tried_in_either_method": [0, 2], "starts": {"HSE06": 2, "r²SCAN": 17}, "largest_force_ev_per_angstrom": 0.04, "relaxed_positions_of_atoms_that_moved_over_0.15_angstrom": {"O9": [5.41, 4.52, 10.83], "O25": [7.22, 2.89, 7.66], "O29": [1.65, 6.2, 11.21], "O34": [3.36, 4.37, 9.27], "O37": [8.1, 3.96, 1.46], "O40": [6.25, 11.14, 7.01], "O44": [9.01, 0.35, 7.86], "O45": [7.82, 11.08, 0.85], "O51": [10.13, 6.66, 10.14], "O54": [4.35, 9.64, 8.48], "O57": [6.1, 0.82, 9.82], "O58": [7.92, 2.76, 10.47], "O60": [5.68, 2.32, 1.18], "O65": [10.49, 5.68, 1.6], "O66": [3.74, 7.44, 9.95], "O69": [10.16, 9.2, 9.73], "Sn71": [6.24, 9.99, 8.72], "Sn76": [5.11, 8.74, -0.02], "Sn80": [8.71, 2.09, 8.76], "Sn91": [0.87, 7.95, 10.37], "Sn94": [8.52, 7.97, 10.17], "Sn103": [7.63, 2.0, 0.91], "Sn104": [12.18, 5.13, 0.86], "N105": [4.91, 1.48, 9.32]}}, {"charge": "0", "unpaired_electrons": 1, "carriers": "on or beside the defect", "formation_energy_in_hse06_ev": 4.24, "formation_energy_in_r2scan_ev": 4.19, "bonds_of_the_added_N": "Sn at 2.11, Sn at 2.12, Sn at 2.21 Å", "atoms_with_most_spin": [{"atom": "N105", "spin": 0.89}], "other_minima": [{"uncorrected_energy_over_this_in_hse06_ev": 0.85, "unpaired_electrons": 1, "carriers": "some spread over the cell"}], "unpaired_electrons_tried_in_either_method": [1], "starts": {"HSE06": 2, "r²SCAN": 12}, "largest_force_ev_per_angstrom": 0.034, "relaxed_positions_of_atoms_that_moved_over_0.15_angstrom": {"O57": [7.14, 0.82, 9.82]}}, {"charge": "−1", "unpaired_electrons": 0, "lowest_of_the_charges_tried_at_fermi_levels": "above 1.88 eV", "formation_energy_in_hse06_ev": 5.99, "formation_energy_in_r2scan_ev": 5.18, "correction_included_in_hse06_ev": 0.11, "bonds_of_the_added_N": "Sn at 2.05, Sn at 2.06, Sn at 2.11 Å", "unpaired_electrons_tried_in_either_method": [0], "starts": {"HSE06": 1, "r²SCAN": 8}, "largest_force_ev_per_angstrom": 0.015}]}